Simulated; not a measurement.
{"formula": "LaMg3Ir", "space_group": "P2_1/m", "property": "plasma frequency and Fermi velocity", "method": {"name": "r²SCAN", "program": "The DFT code and BoltzTraP2 26.3.1", "known_error": "In our tests on 28 metals, its plasma frequencies missed the measured ones by 13% in the median and were mostly too high, most of all in the magnets Fe and FeSn, at 1.7 and 2.6 times the measured."}, "notes": ["BoltzTraP2 interpolated the bands from 4961 irreducible k-points. The sums over the Fermi surface are at 300 K, without spin–orbit coupling. The plasma frequency is Drude's, unscreened. All electrons are taken to have one mean free path λ, which isn't calculated. Correlations that make electrons heavier are left out."], "structure": {"cell": {"a": 5.557, "b": 6.012, "c": 7.367, "beta": 108.43}, "sites": [["La", "2e", 0.0988, 0.25, 0.4056], ["Mg", "2e", 0.0316, 0.25, 0.885], ["Mg", "4f", 0.4806, 0.5026, 0.2038], ["Ir", "2e", 0.6744, 0.25, 0.5257]], "relaxed_in": "r²SCAN", "starting_structure": "a calculated one from the Alexandria database"}, "values": {"plasma_frequency_eV": 3.06, "rms_fermi_velocity_1e5_m_per_s": 4.14, "resistivity_times_mean_free_path_1e-16_ohm_m2": 23.4, "lowest_plasma_frequency_eV": 2.71, "highest_plasma_frequency_eV": 3.6, "resistivity_times_mean_free_path_along_best_axis_1e-16_ohm_m2": 17.5, "resistivity_times_mean_free_path_along_worst_axis_1e-16_ohm_m2": 28.9}, "ground_state": {"method": "r²SCAN", "program": "dft", "energy_above_hull_meV_per_atom": 38, "magnetic_order": "none"}, "notes_on_the_results": {"notes": ["The plasma frequency is 3.60 eV at 2° from c, 2.78 at 2° from the normal to the bc plane and 2.71 along b, with a root mean square of 3.06. On their own k-mesh, these sums have 0.49 states per eV and atom at the Fermi level.", "The resistivity times λ is 17.5 × 10⁻¹⁶ Ω m² at 2° from c, 27.3 at 2° from the normal to the bc plane and 28.9 along b, with a harmonic mean of 23.4."]}, "run_times": {"this_property": ["r²SCAN single point with band energies, 12 runs (10 atoms, 200 k-points): from 13 s (bands at 105 k-points) to 45 s (bands at 1,653 k-points) on 16 vCPUs (AMD EPYC), summing to 5.2 min.", "BoltzTraP2, band interpolation and Boltzmann transport, 4 runs (10 atoms, 5 bands): from 3 s (105 irreducible k-points) to 18 s (1,880 irreducible k-points) on 4 vCPUs (AMD EPYC), summing to 30 s.", "BoltzTraP2, band interpolation and Boltzmann transport (10 atoms, 5 bands, 4,961 irreducible k-points): 50 s on 32 vCPUs (AMD EPYC).", "Together these used 1.9 vCPU-hours."]}}